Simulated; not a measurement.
{"formula": "Zn4MnO5", "space_group": "Cm", "property": "magnetic ordering temperature, exchange couplings and magnons", "method": {"name": "r²SCAN linear response, with a classical Monte Carlo", "program": "The DFT code and UppASD 6.0.2"}, "notes": ["The spins are turned slightly, with all the electrons free to relax, and the energy is mapped on E = −Σ J e·e over pairs of unit vectors, so a positive J favours parallel spins.", "The response leaves out the U with which the crystal was relaxed.", "The Curie–Weiss temperature is much rougher than an ordering temperature, and can have the wrong sign where couplings compete.", "A coupling's neighbours are the number of such pairs that an atom of its first site has, on average.", "With the same couplings, quantum spins S would have mean-field and Curie–Weiss temperatures (S + 1)/S times as large as these classical ones.", "An element's sites are numbered as they come in the structure.", "The remaining notes are on the crystal's structure and ground state.", "In our tests on oxides of divalent Mn or Ni, the gap in r²SCAN with a U was mostly too narrow, by up to 1.8 eV.", "r²SCAN+U can choose the wrong magnetic order, or give one to a crystal that really has none."], "caution": "Some of these results are doubtful; see the notes after them.", "values": {"neel_temperature_K": null, "mean_field_temperature_K": 301, "curie_weiss_temperature_K": -293, "model_keeps_the_order": true, "magnon_bandwidth_meV": 32, "fastest_magnon_speed_km_per_s": 15, "mean_spins_with_what_they_induce_μB": {"Mn2": 4.94, "Mn1": 4.94}, "chief_couplings": [{"pair": "Mn2–Mn2", "distance_Å": 3.25, "neighbours": 2, "spins": "opposed", "J_meV": -38.3}, {"pair": "Mn1–Mn1", "distance_Å": 3.25, "neighbours": 2, "spins": "opposed", "J_meV": -38.3}, {"pair": "Mn1–Mn1", "distance_Å": 6.19, "neighbours": 4, "spins": "half opposed", "J_meV": 0.14}, {"pair": "Mn2–Mn1", "distance_Å": 6.56, "neighbours": 2, "spins": "opposed", "J_meV": -0.24}, {"pair": "Mn2–Mn1", "distance_Å": 7.69, "neighbours": 1, "spins": "parallel", "J_meV": 0.06}]}, "structure": {"cell": {"a": 11.95, "b": 3.251, "c": 12.494, "beta": 93.35}, "sites": [["Zn", "2a", 0, 0, 0], ["Zn", "2a", 0.0651, 0, 0.3638], ["Zn", "2a", 0.2, 0, 0.5996], ["Zn", "2a", 0.3991, 0, 0.2001], ["Zn", "2a", 0.596, 0, 0.7975], ["Zn", "2a", 0.6638, 0, 0.1672], ["Zn", "2a", 0.7949, 0, 0.3957], ["Zn", "2a", 0.8639, 0, 0.766], ["Mn", "2a", 0.2653, 0, 0.9664], ["Mn", "2a", 0.4647, 0, 0.5628], ["O", "2a", 0.0153, 0, 0.8423], ["O", "2a", 0.1477, 0, 0.0792], ["O", "2a", 0.2153, 0, 0.4419], ["O", "2a", 0.3487, 0, 0.6773], ["O", "2a", 0.4217, 0, 0.0446], ["O", "2a", 0.5502, 0, 0.2752], ["O", "2a", 0.6203, 0, 0.6425], ["O", "2a", 0.7472, 0, 0.8698], ["O", "2a", 0.8162, 0, 0.2401], ["O", "2a", 0.9469, 0, 0.4662]], "relaxed_in": "r²SCAN+U (U = 1.7 eV on Mn)", "starting_structure": "a calculated one from the Materials Project"}, "ground_state": {"method": "r²SCAN+U", "program": "dft", "energy_above_hull_meV_per_atom": 9, "magnetic_order": "antiferromagnetic"}, "notes_on_the_results": {"notes": ["In this calculation it is an insulator, with a gap of 0.45 eV. That is judged on a k-mesh, between whose points so narrow a gap may close.", "All of one atom's couplings add up to: Mn2 +77.8, Mn1 +77.8 meV. In such a sum each counts as positive where it favours this order. The model fades them out between 7 and 14 Å, and each sum is of the faded ones, though the chief couplings are given whole. In the model, parallel spins lie 77 meV per spin above this order, with the structure held.", "This order isn't quite stable in the model, but cooling it in UppASD finds nothing that is lower by a thousandth of its energy.", "In a classical Monte Carlo (UppASD) it orders at 20 K, against 301 K in mean field. Its couplings of over a twentieth of the strongest join the spins only into chains. The Monte Carlo's figure then rests on what little holds the order together, and on the shape of the sample that was simulated, so it isn't given as a value. Whether and where the real crystal orders would also depend on quantum fluctuations and on the anisotropy, which is left out.", "The magnons are from linear spin-wave theory without anisotropy. The long waves' speed in the slowest direction couldn't be settled.", "The response is on a k-mesh of 72 points, with a smearing of 0.05 eV.", "For Cr, Mn, Fe and Ni, r²SCAN's couplings are usually too strong (judging by Alaei et al., arXiv:2504.15764). Classical spins order too low, which partly hides that in the temperature.", "The remaining notes are on the crystal's structure and ground state.", "The crystal's relaxation began in space group P1 with 20 atoms in the primitive cell, and ended within 0.03 Å of the higher symmetry of space group Cm."]}, "run_times": {"this_property": ["r²SCAN single point (40 atoms, 32 k-points, spin-polarised, light settings): 18 s on 16 vCPUs (AMD EPYC).", "r²SCAN single point with exchange couplings (40 atoms, 72 k-points, spin-polarised): 18 min on 16 vCPUs (Intel Xeon).", "UppASD, classical Heisenberg Monte Carlo temperature scan with the model's ground state and spin waves (4 spins and 184 couplings per cell, supercells of some thousands of spins): 3.8 min on 2 vCPUs (AMD EPYC).", "Together these used 5.1 vCPU-hours."]}}